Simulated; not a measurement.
{"formula": "LiIn3Cl4", "space_group": "Pmn2_1", "property": "Bader charges", "method": {"name": "r²SCAN+rVV10, with Bader's analysis of the density", "program": "our DFT code", "known_error": "In our tests on over 100 crystals, our DFT code's and VASP's mean charges of an element differed by 0.01 e in the median, and by about 0.3 e at most, in perchlorates, where our DFT code's match a calculation with all the electrons."}, "notes": ["A Bader charge is not an oxidation state: in a salt it's usually smaller, and in an alloy it also counts how the atoms share the space.", "Our own script averages the atoms' charges, and gives any maximum of the density on a bond between two like atoms of a non-metal or metalloid to those atoms.", "The remaining notes are on the crystal's structure and ground state.", "The gap of a halide in r²SCAN+rVV10 is typically 25 to 35% too narrow, by our tests."], "caution": "The crystal's structure or ground state is in some doubt; see the notes after the results.", "values": {"mean_charges_e": {"Li": 0.9, "In": 0.73, "Cl": -0.77}, "mean_basin_volumes_Å3": {"Li": 3.6, "In": 28.3, "Cl": 30.4}}, "structure": {"cell": {"a": 10.975, "b": 5.981, "c": 6.4}, "sites": [["Li", "2a", 0, 0.0498, 0], ["In", "2a", 0, 0.7152, 0.5135], ["In", "4b", 0.2341, 0.3462, 0.4634], ["Cl", "2a", 0, 0.1442, 0.3526], ["Cl", "2a", 0, 0.6508, 1.0725], ["Cl", "4b", 0.1845, 0.0742, 0.8184]], "relaxed_in": "r²SCAN+rVV10", "starting_structure": "a calculated one from the Alexandria database"}, "ground_state": {"method": "r²SCAN+rVV10", "program": "our DFT code", "energy_above_hull_meV_per_atom": 41, "magnetic_order": "none"}, "notes_on_the_results": {"notes": ["The remaining notes are on the crystal's structure and ground state.", "The crystal's relaxation moved far from the starting structure."]}, "run_times": {"this_property": ["Our DFT code, r²SCAN+rVV10 single point with Bader charges (16 atoms, 100 k-points): 12 s on 16 vCPUs (Intel Xeon)."]}}